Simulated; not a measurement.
{"material": "amorphous Ca₆₄Ti₂₆La₁₀", "nominal_atomic_percent": {"Ca": 64.0, "La": 10.0, "Ti": 26.0}, "how_its_cells_were_made": "The learned potential PET-MAD-S 1.6 cooled 6 melts of about 100 atoms (starting temperature 1600 to 1800 K) at 17 to 20 K/ps, with its pressure corrected to DFT's, to 45% of their starting temperature, and then to 300 K in a few ps. VASP, in r²SCAN at one k-point, without spin, then relaxed each glass's atoms and volume at 0 K. So fast a quench leaves more disorder than a real glass has, and the composition may really crystallise or unmix.", "caution": "Some of these results are doubtful; see the notes after them.", "cell": "Number 3 of 6. One cell's values scatter about the glass's.", "atoms_in_the_cell": {"Ca": 64, "La": 10, "Ti": 26}, "structure": {"method": "A learned potential's quench, relaxed in r²SCAN by VASP.", "cubic_cell_side_angstrom": 15.378, "positions_angstrom": {"Ca": [[11.48, 4.93, 4.0], [11.61, 14.83, 8.23], [7.13, 2.95, 9.11], [6.27, 8.62, 6.93], [0.69, 9.46, 0.89], [9.03, 11.02, 3.09], [7.84, 5.06, 5.55], [2.87, 12.55, 0.95], [10.37, 6.97, 12.9], [0.53, 15.27, 10.66], [13.53, 12.42, 10.42], [0.55, 12.01, 13.33], [14.45, 2.99, 2.02], [14.0, 2.6, 8.98], [9.62, 10.89, 14.68], [11.83, 12.72, 4.85], [10.21, 8.27, 5.53], [10.53, 7.37, 1.47], [0.17, 9.34, 10.08], [3.87, 14.52, 7.49], [14.5, 14.09, 2.22], [15.23, 13.86, 7.06], [6.11, 12.05, 9.39], [6.95, 7.8, 3.2], [3.82, 8.77, 9.84], [7.36, 7.71, 14.89], [10.49, 3.0, 7.06], [11.38, 9.16, 10.1], [9.84, 12.53, 11.27], [0.26, 11.03, 4.25], [2.53, 2.46, 8.68], [1.58, 6.09, 2.91], [2.98, 13.53, 4.28], [2.66, 10.97, 7.16], [6.09, 10.96, 1.02], [7.93, 14.88, 7.73], [8.74, 6.49, 9.08], [4.79, 5.57, 8.07], [10.82, 3.68, 10.66], [15.01, 0.61, 14.33], [13.64, 6.01, 11.5], [12.17, 0.45, 11.96], [7.43, 9.26, 11.4], [1.03, 3.34, 12.18], [9.49, 11.28, 7.62], [3.72, 9.57, 3.65], [3.98, 10.3, 13.18], [13.85, 7.78, 4.11], [6.48, 13.08, 13.28], [14.91, 4.37, 5.74], [1.41, 1.39, 4.96], [1.35, 7.38, 13.05], [4.8, 5.94, 12.12], [6.34, 11.83, 5.44], [13.18, 9.44, 13.45], [13.45, 10.2, 7.13], [13.94, 6.35, 0.29], [11.83, 0.99, 4.16], [12.65, 6.35, 7.84], [3.93, 7.74, 0.42], [8.59, 0.53, 11.46], [12.63, 10.54, 1.8], [3.06, 14.84, 13.46], [1.15, 5.73, 9.21]], "La": [[1.96, 7.53, 6.25], [12.37, 3.48, 14.02], [2.34, 0.95, 1.33], [4.98, 0.24, 10.67], [2.74, 4.21, 15.25], [12.62, 13.21, 14.31], [2.72, 12.54, 10.43], [7.94, 3.99, 12.62], [5.25, 2.33, 13.38], [5.14, 2.27, 6.18]], "Ti": [[7.09, 0.67, 2.58], [9.29, 4.79, 15.02], [8.59, 14.28, 3.88], [5.11, 2.5, 1.13], [3.47, 3.53, 3.11], [9.7, 0.47, 1.66], [8.08, 1.48, 5.14], [9.05, 2.71, 3.33], [9.88, 1.88, 14.37], [10.9, 13.53, 1.48], [4.5, 5.71, 4.49], [7.57, 0.39, 14.64], [6.21, 14.98, 5.04], [4.53, 0.86, 3.25], [11.92, 0.59, 0.45], [5.92, 13.66, 2.9], [6.28, 4.8, 15.18], [2.87, 4.47, 5.74], [9.84, 14.49, 14.56], [10.57, 3.32, 1.28], [5.12, 5.28, 1.99], [8.2, 4.93, 2.09], [6.28, 3.25, 3.5], [7.97, 13.8, 1.14], [5.35, 15.07, 0.65], [7.85, 2.71, 0.7]]}}, "density": {"method": "The volume that VASP's r²SCAN gave after the learned potential's quench.", "known_error": "Against 31 measured amorphous metals it was 3% high on average, and its root-mean-square error in a change was 9%.", "g_per_cm3": 2.37}, "resistivity": {"method": "Calculated by the Kubo–Greenwood formula, in r²SCAN without spin, by our plane-wave PAW DFT code, at 500 eV on a shifted 3×3×3 mesh. The formula's delta function is broadened to a half-width of 0.1 eV at 1/e of its height. The conductivity is averaged over the axes. The structure is VASP's relaxed one, with no thermal motion, so the temperature enters only by the Fermi function. Spin–orbit coupling, localisation beyond the cell, and a real sample's impurities, voids and surfaces are left out.", "known_error": "It narrowly missed our bar on 93 measured amorphous metals with under 40% of Mn, Fe and Co. It was about 10% low on average, and the root-mean-square error of the logarithm was 26% (32% among films), against 53% for one constant. By a split made afterwards, the 71 that are based on transition metals give 21% against 28%, with 83% of clearly different pairs in the right order, where our bar is 85%. All ten that measure over 300 µΩ cm came out at 0.4 to 0.7 of that. Only one of the 93 held nitrogen, and none was a boride or phosphide of an early transition metal.", "at_300_k_microohm_cm": 146.0, "at_other_broadenings_microohm_cm": {"0.05 eV": 144.0, "0.2 eV": 147.0, "0.4 eV": 165.0}, "notes_on_the_results": {"cautions": ["Among the checked alloys that were calculated at 100 to 200 µΩ cm, one constant did as well as this method (22%), so a small difference from another such alloy may not be real."]}}, "density_of_states": {"method": "Our sums over the same levels, in r²SCAN without spin, by our plane-wave PAW DFT code, each broadened by exp(−x²/s²) with s = 0.15 eV, and counting both spins.", "known_error": "It wasn't checked against measurements. A measured Sommerfeld coefficient is larger than the bare one, by the electrons' coupling to vibrations and spins.", "at_the_fermi_level_per_ev_and_atom": 1.3}, "notes_on_the_results": {"caution": ["Some or all of this alloy's cells have partly unmixed, into domains about as wide as a cell. So the values can depend on the cell's size, and needn't be a uniform glass's."]}, "run_times": ["r²SCAN ground state and Kubo–Greenwood sums in our DFT code (100 atoms): 941 s on 16 vCPUs (AMD EPYC)."]}